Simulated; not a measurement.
{"formula": "Y4C2TeS", "space_group": "P-6m2", "property": "electric field gradients and quadrupole couplings", "method": {"name": "r²SCAN", "program": "dft", "known_error": "In our tests on 74 crystals, 83 quadrupole couplings of various elements lay typically 10% from the measured ones, and within 25% four times in five, though small ones can be far off."}, "notes": ["The gradients are for atoms at rest. Vzz is the tensor's principal value of largest size. A coupling is the size of eQVzz/h, for the isotope's tabulated quadrupole moment Q (Stone, IAEA, INDC(NDS)-0833, 2021). A site's number counts its element's sites in the structure's order.", "Spin–orbit coupling is left out, which can move the gradients at and beside Te. In our tests it moved some heavy elements' by next to nothing, and Bi's in Bi₂Se₃ by over half."], "caution": "Some of these results are doubtful; see the notes after them.", "values": {"sites": {"Y1": {"Vzz_1e21_V_per_m2": 0.6, "asymmetry": 0.0}, "Y2": {"Vzz_1e21_V_per_m2": 1.57, "asymmetry": 0.0}, "C": {"Vzz_1e21_V_per_m2": 0.34, "asymmetry": 0.0}, "Te": {"Vzz_1e21_V_per_m2": 10.0, "asymmetry": 0.0}, "S": {"Vzz_1e21_V_per_m2": 1.0, "asymmetry": 0.0, "Vzz_axis": "along c", "isotope": "33S", "quadrupole_coupling_size_MHz": 1.68, "highest_NQR_line_MHz": 0.842}}}, "structure": {"cell": {"a": 3.773, "c": 13.478}, "sites": [["Y", "2g", 0, 0, 0.3617], ["Y", "2h", "1/3", "2/3", 0.1651], ["C", "2i", "2/3", "1/3", 0.2622], ["Te", "1a", 0, 0, 0], ["S", "1d", "1/3", "2/3", 0.5]], "relaxed_in": "r²SCAN", "starting_structure": "a calculated one from the Open Quantum Materials Database"}, "ground_state": {"method": "r²SCAN", "program": "dft", "energy_above_hull_meV_per_atom": 23, "magnetic_order": "none"}, "notes_on_the_results": {"notes": ["By Löwdin's projections, S's p orbital along the axis of Vzz holds 1.59 electrons, and the two across it 1.62 each on average. These counts move charge from anions to cations, so they compare only between sites with like neighbours, and to about 0.03 electron. In our tests an imbalance of under 0.2 electron followed the gradient poorly.", "At Y1, Y2, C and Te, a coarser mesh of k-points may change the gradient by up to a quarter, or by 0.04 × 10²¹ V/m² where it is small."]}, "run_times": {"this_property": ["r²SCAN single point with electric field gradients (8 atoms, 2,904 k-points): 15 s on 16 vCPUs (AMD EPYC).", "r²SCAN single point with electric field gradients (8 atoms, 1,445 k-points): 24 s on 4 vCPUs (AMD EPYC).", "r²SCAN single point (8 atoms, 676 k-points): 16 s on 4 vCPUs (AMD EPYC).", "Together these used 6.7 vCPU-minutes."]}}